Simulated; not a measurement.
{"formula": "Ag2ZrTi2S6", "space_group": "P-31m", "property": "Bader charges", "method": {"name": "r²SCAN, with Bader's analysis of the density", "program": "our DFT code", "known_error": "In our tests on over 100 crystals, our DFT code's and VASP's mean charges of an element differed by 0.01 e in the median, and by about 0.3 e at most, in perchlorates, where our DFT code's match a calculation with all the electrons."}, "notes": ["A Bader charge is not an oxidation state: in a salt it's usually smaller, and in an alloy it also counts how the atoms share the space.", "Our own script averages the atoms' charges, and gives any maximum of the density on a bond between two like atoms of a non-metal or metalloid to those atoms.", "Electrons between the atoms, as in an electride, count as an atom's unless the density has a maximum there.", "The remaining notes are on the crystal's structure and ground state.", "Without a U, r²SCAN can turn an insulating sulfide or selenide with moments into a metal, as r²SCAN did GaV₄S₈ in our tests, though most such metals had no gap in HSE06 either.", "r²SCAN can give a metal moments that are too large, or that the real one lacks, and can choose the wrong order."], "values": {"mean_charges_e": {"Ag": 0.54, "Zr": 2.11, "Ti": 1.73, "S": -1.11}, "mean_basin_volumes_Å3": {"Ag": 18.1, "Zr": 12.4, "Ti": 9.6, "S": 24.6}}, "structure": {"cell": {"a": 6.201, "c": 6.463}, "sites": [["Ag", "2c", "1/3", "2/3", 0], ["Zr", "1b", 0, 0, 0.5], ["Ti", "2d", "1/3", "2/3", 0.5], ["S", "6k", 0.3394, 0, 0.2775]], "relaxed_in": "r²SCAN", "starting_structure": "a calculated one from the Alexandria database"}, "ground_state": {"method": "r²SCAN", "program": "our DFT code", "energy_above_hull_meV_per_atom": 62, "magnetic_order": "antiferromagnetic"}, "run_times": {"this_property": ["Our DFT code, r²SCAN single point with Bader charges (22 atoms, 256 k-points, spin-polarised): 42 s on 16 vCPUs (AMD EPYC)."]}}